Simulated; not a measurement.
{"formula": "Na2Ba2UO2S4", "space_group": "P-1", "property": "point defect", "of": {"defect": "S vacancy", "site": ["S", "2i", 0.319, 0.6576, 0.8196]}, "method": {"name": "r²SCAN supercell at one k-point, searched from several starting structures in PBEsol, corrected for its size, and set against HSE06's band edges", "program": "VASP 6.6.1, with our DFT code for the band edges and the permittivity, and pydefect 0.10.1 for the correction", "known_error": "Seven anion vacancies' levels were 0.6 eV from measured ones on average; formation energies were 0.5 eV off for Schottky and Frenkel pairs, nearly all in halides, and a like calculation of neutral oxygen vacancies was 0.8 eV off."}, "notes": ["The remaining notes are on the crystal's structure and ground state.", "The gap in r²SCAN is typically 20 to 30% too narrow, by our tests."], "caution": "Some of these results are doubtful; see the notes after them.", "values": {"host_band_gap_eV": 2.56, "stable_charges": [2, 1, 0], "further_charges_may_be_stable": true, "transition_levels": [{"charges": "+2/+1", "above_valence_band_eV": 0.92, "below_conduction_band_eV": 1.63}, {"charges": "+1/0", "above_valence_band_eV": null, "below_conduction_band_eV": null}], "formation_energy_with_fermi_level_at_valence_band_top_eV": {"+2": -1.2, "+1": -0.28, "0": null}, "formation_energy_with_fermi_level_in_mid_gap_eV": 1.0, "growth_for_these_energies": {"favours_the_defect": "most", "chemical_potentials_from_elements_at_0_K_eV": {"S": -0.96}, "in_equilibrium_with": ["solid BaS from the Materials Project", "solid Na₂S from the Materials Project", "solid NaUO₃ from the Materials Project", "solid NaBa₃US₆ (structure by analogy)"]}, "opposite_growth": {"chemical_potentials_from_elements_at_0_K_eV": {"S": -0.03}, "in_equilibrium_with": ["solid NaUO₃ from the Materials Project", "solid BaS₃ from the Materials Project", "solid BaSO₄ from the Materials Project", "solid Na₃US₄ from Alexandria"], "adds_to_formation_energy_eV": 0.93}, "unpaired_electrons": {"+2": 0, "+1": 1}, "capture_of_a_carrier": {"charge_before": 2, "captures": "electron", "zero_phonon_line_eV": 1.63, "relaxation_energy_eV": 0.51, "mean_phonon_energy_meV": 38, "huang_rhys_factor": 13.5, "classical_barrier_to_nonradiative_capture_eV": 0.61, "emission_peak_if_radiative_eV": 1.12, "emission_width_at_300_K_eV": 0.42}}, "structure": {"cell": {"a": 6.394, "b": 6.744, "c": 6.793, "alpha": 81.21, "beta": 67.13, "gamma": 72.77}, "sites": [["Na", "2i", 0.1291, 0.4063, 0.2104], ["Ba", "2i", 0.4187, 0.8095, 0.3247], ["U", "1a", 0, 0, 0], ["O", "2i", 0.2353, 0.0845, 0.0445], ["S", "2i", 0.1016, 0.1988, 0.6177], ["S", "2i", 0.319, 0.6576, 0.8196]], "relaxed_in": "r²SCAN", "starting_structure": "a measured one from the Crystallography Open Database"}, "ground_state": {"method": "r²SCAN", "program": "our DFT code", "energy_above_hull_meV_per_atom": 0, "magnetic_order": "none"}, "notes_on_the_results": {"notes": ["Charges from +2 to 0 were calculated, in a supercell of 55 atoms whose images lie 10.6 Å apart. There, at one mean-value k-point, away from Γ, VASP relaxed six defect structures with PBEsol, and then, with r²SCAN, the best at each charge that the defect held. A relaxation stops, often at its first step in the second functional, once it is predicted to gain under 4 meV more in the first or 8 meV in the second, and that gain is counted. One that runs out of steps may have up to 50 meV left. The size correction (after Kumagai and Oba) uses a static permittivity of 10.6 to 15.3 by axis. Of two sites it is on the one that is lowest at a charge of +2, by 0.43 eV in PBEsol. Its other charges were started only there, and on another site its levels may differ.", "Aligned by the mean electrostatic potential, HSE06's valence-band top lies 0.34 eV below r²SCAN's, and its conduction-band bottom 0.79 eV above r²SCAN's, whose gap is 1.42 eV with the supercell's settings. These values leave out spin–orbit coupling, which narrows the ground state's gap by 0.07 eV. Unless it is said below, a deep level stays put while those edges move, so its depth changes by that edge's shift.", "The level (+1/0) isn't given: a further electron may well be held like the one before it, but this method can't show how deeply. It isn't known whether the defect can turn negative.", "At a charge of +2, its nearest U (at first 2.67 Å away) moves about 0.1 Å outwards, its 2 nearest Na (at first 2.96 to 3.11 Å away) move by 0.2 to 0.6 Å outwards, and its 2 nearest Ba (at first 3.20 to 3.23 Å away) move about 0.2 Å outwards. At a charge of +1, with one unpaired electron and 89% of the atoms' spin on one U, its nearest U (at first 2.67 Å away) moves about 0.1 Å outwards, its 2 nearest Na (at first 2.96 to 3.11 Å away) move by 0.2 to 0.6 Å outwards, and its 2 nearest Ba (at first 3.20 to 3.23 Å away) move about 0.2 Å outwards.", "At a charge of +2 the defect can capture an electron from the conduction-band bottom, which frees 1.63 eV. The atoms then move, by 2.4 amu^½ Å in mass-weighted distance, and give 0.51 eV to phonons, so the emission peaks at 1.12 eV. Of that relaxation, 0.21 eV is the correction for the cell's size, mostly for the ions' polarisation beyond it. The motion and its forces are only those within the cell. By the forces that set off that motion, the phonons' mean energy is 38 meV, and so the Huang–Rhys factor is 14. That makes the band 0.33 eV wide at half its height in the cold, and 0.42 eV at 300 K. The two states' parabolas cross 0.61 eV up, which is the classical barrier to capture without light. Any error in HSE06's gap passes into these energies. Stiff modes rule the phonons' mean energy, so the Huang–Rhys factor is a lower bound. The electron is taken from its band's edge, though by this method it first traps itself in this crystal, by 0.49 eV, which would lower the zero-phonon line by as much. In our tests in GaN, this method's emission peaks were 0.15 to 0.9 eV too low.", "Much of the conduction-band bottom lies on U, whose 5f levels r²SCAN misplaces, so the defect's levels are less sure than usual.", "These numbers aren't settled, and are only for information. With the Fermi level at the valence-band top, the formation energy came out at 2.09 eV or less at a charge of 0. A bound isn't a run's energy, but that of the next charge with a weakly bound carrier added.", "O₂ is taken as no richer than at 1000 K and 1 bar, and all else is at 0 K. With the Fermi level less than 0.60 eV above the valence-band top its energy is below zero, so it would form until it had pushed the Fermi level back.", "HSE06 often makes so wide a gap too narrow, by a few tenths of an eV or, in the widest, by over 2 eV, so levels may lie further from one edge or both than is given, and one just inside the true gap may be missed. The edges' error also passes into the formation energies of charged states, and of those with a shallow or localised carrier."]}, "run_times": {"this_property": ["Our DFT code, r²SCAN single point (11 atoms, 36 k-points): 7 s on 4 vCPUs (AMD EPYC).", "Our DFT code, HSE06 single point with band energies (11 atoms, 75 k-points, bands at 4 k-points): 3.0 min on 32 vCPUs (AMD EPYC).", "Our DFT code, r²SCAN single point with band energies (11 atoms, 80 k-points, bands at 4 k-points): 20 s on 4 vCPUs (AMD EPYC).", "Our DFT code, r²SCAN DFPT Γ-point phonons, permittivity and Born charges with their ground state (11 atoms, 120 k-points, 288-point k-mesh for the field's response in a reduced basis, 8×8×8 k-mesh for the sum of the electric susceptibility): 7.3 min on 16 vCPUs (AMD EPYC).", "pydefect, finite-size charge corrections, 8 runs: 1 to 3 s each on 4 vCPUs, summing to 18 s.", "Its runs, timed or not, include those on the perfect crystal, and any on an element, but not those behind its hull of competing phases."]}}